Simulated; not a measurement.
{"fragment": "CH3F", "formula": "CH3F", "face": "Ti₅Si₃(0001)", "about": "Part of a network of reactions for the thermal atomic layer deposition of Ti5Si3 on itself. The slab was cut from the crystal at rev-vdW-DF2's lattice (a = 7.444, c = 5.105 Å), and is 7.7 Å thick, with its lowest 53% of atoms held and Si and Ti outermost. In rev-vdW-DF2 it had the lowest surface energy of 13 endings of 3 low-index faces that aren't polar, each in its smallest cell, at chemical potentials midway between those of the film's equilibria with its two neighbouring solids. It's a magnet in rev-vdW-DF2, with up to 0.3 μB on an atom, and the learned potentials that proposed its structures take no spin. In rev-vdW-DF2's tests of this slab with Cl, CO and an adatom, a finer k-mesh than the energies' moved an energy of adsorption by up to 0.005 eV (0.2%), and more held layers by 0.08 eV (3.8%), where the percentages are of those energies' mean size. The moments lie in the slab's held underside, and the calculated crystal has none. They vary by a few μB a cell with the method and the k-mesh, at little cost in energy. r²SCAN+rVV10 would make the clean slab a stronger magnet, and 10 meV an atom lower than without spin, but that state isn't used.", "method": "Plane-wave PAW DFT. rev-vdW-DF2 made the structures and vibrations, from starts that learned potentials proposed, and r²SCAN+rVV10, optB88-vdW and RPBE are single points on those structures. optB88-vdW is close kin to rev-vdW-DF2, so their agreement shows little, and RPBE has no dispersion, so it binds large fragments too weakly. A star marks what is adsorbed. Each fragment is alone in its cell on a clean face, where a film that grows is crowded and rough. Energies are electronic, with no zero-point energy unless they say so. The slab is Ti54Si36, with its lowest 48 atoms held, in a cell of 1.44 nm² by 25 Å, with a dipole correction. Its k-mesh is 2×2 shifted for structures and 3×3 shifted for energies, which are extrapolated from a Gaussian smearing of 0.2 eV. Each energy had a search for lower electronic states. rev-vdW-DF2's also tested for a magnet, and the other methods have spin only where it found one. Free molecules and solids were relaxed in rev-vdW-DF2 too, in cells and meshes of their own, and each method has one cutoff for them and the slab. Atoms count as bonded within 1.22 times the sum of their covalent radii plus 0.1 Å, and hollows of different stacking aren't told apart. Wavenumbers are with the slab held still, so by the reduced mass the stretch of a bond to one of its atoms is too low, by up to about half where that atom is much the lighter.", "search": "The learned potential PET-MAD relaxed 40 starts, which were made by docking it at random sites. It then tried 16 changes to the lowest. Another learned potential relaxed 96 more starts. DFT relaxed 5 of the proposed structures.", "known_errors": ["Against 9 binding energies of H, O and small molecules on Ru, Rh and Ir, derived from measurements, the mean absolute error was 0.33 eV (29% of the mean size) in rev-vdW-DF2, 0.49 (43%) in r²SCAN+rVV10, 0.33 (29%) in optB88-vdW and 0.29 (25%) in RPBE. In rev-vdW-DF2, all of them were too strong. RPBE's error is mostly that of NH₃ and two alkanes, which it binds too weakly or not at all. In rev-vdW-DF2, 7 differences between them of over 0.2 eV (0.61 on average) were 25% off, and 100% had the right sign. So rev-vdW-DF2 missed our pass mark (0.2 eV and 25%, with differences under 50% off and 85% right in sign). Trends between faces are barely tested. No measured case had a halogen, a precursor or a large ligand, or was on Mo or a compound.", "A random 75 early fragments were searched again, about three times as hard and from another seed. In rev-vdW-DF2 that found a state over 0.1 eV lower (3% of a mean formation energy) in 6 of them, by at most 0.8 eV. The larger ones among them had had about 50 to 65 starts on PET-MAD, where later ones have 112."], "adsorption_energy_eV": {"reaction": "CH3F(g) → CH3F*", "rev-vdW-DF2": -0.58, "r²SCAN+rVV10": -0.69, "optB88-vdW": -0.62, "RPBE": -0.13, "range": "0.56 eV, 111% of their mean size (0.11 eV without RPBE)", "signs": "agree"}, "formation_energy_eV": {"reaction": "CH4(g) + HF(g) → CH3F* + H2(g)", "rev-vdW-DF2": 0.53, "r²SCAN+rVV10": 0.51, "optB88-vdW": 0.45, "RPBE": 1.08, "range": "0.63 eV, 98% of their mean size (0.08 eV without RPBE)", "signs": "agree"}, "desorption": {"about": "Whole, by detailed balance with an ideal gas, assuming that every collision sticks with no barrier, on 15 sites a nm². It may react sooner. The adsorbate's atoms vibrate harmonically on a rigid slab, with imaginary modes and those under 50 cm⁻¹ raised to that, which understates the entropy of what is loosely bound.", "°C": [200, 300, 400], "rev-vdW-DF2_zero_point_change_on_adsorbing_eV": 0.04, "free_energy_of_adsorption_at_10_Pa_eV": {"rev-vdW-DF2": [0.51, 0.72, 0.93], "r²SCAN+rVV10": [0.41, 0.62, 0.83], "optB88-vdW": [0.47, 0.69, 0.89]}, "log10_rate_constant_per_s": {"rev-vdW-DF2": [9.6, 10.5, 11.0], "r²SCAN+rVV10": [8.5, 9.5, 10.3], "optB88-vdW": [9.2, 10.1, 10.8], "range": [1.1, 1.0, 0.7]}, "unbound_at_this_structure_or_too_weakly_bound_for_a_rate_in": ["RPBE"]}, "in_rev-vdW-DF2": {"bonded": "F to 1 Ti", "bonds_to_the_slab_Å": {"F5–Ti(s)": [2.21]}, "own_bonds_Å": {"C1–H2": 1.1, "C1–H3": 1.1, "C1–H4": 1.09, "C1–F5": 1.44}, "bader_charge_e": -0.04, "bader_charges_e": {"C1": 0.46, "H2": 0.06, "H3": 0.06, "H4": 0.06, "F5": -0.68}, "work_function_eV": {"clean": 4.54, "with_it": 4.0}, "d_band_centre_of_the_bonded_atoms_when_clean_eV": 0.95, "moment_of_the_cell_μB": {"clean": 2.07, "with_it": 1.51}, "largest_move_of_a_slab_atom_Å": 0.17, "wavenumbers_cm-1": "61 68 82 118 158 211 886 1136 1142 1410 1418 1428 2967 3067 3083", "poses_and_their_eV_above_it_on_the_structures_mesh": [["F to 1 Ti", 0.0], ["F to 1 Ti", 0.05], ["F to 1 Ti", 0.3]], "structure_Å": "C1 0.00 0.00 3.04; H2 -0.08 -1.09 2.97; H3 0.97 0.36 2.67; H4 -0.24 0.38 4.04; F5 -1.00 0.54 2.16; Ti(s) -1.12 0.46 -0.04"}, "doubts": ["Some of these results are doubtful; see the notes after them."], "notes_on_the_results": {"doubts": ["It has no spin in r²SCAN+rVV10, which would make the slab a stronger magnet. Its energy includes rev-vdW-DF2's change with spin less the clean slab's, of -0.01 eV.", "It had the program's warning on its electronic state: unconfirmed state."]}, "run_times": ["a search for a fragment's poses with the learned potential PET-MAD (95 atoms): 194 s on 16 vCPUs (AMD EPYC).", "relaxations with a learned potential, and not DFT (95 atoms): 12 s on one shared H100.", "rev-vdW-DF2 relaxation of a slab, 6 runs (90 to 95 atoms): 360 to 2,850 s each on 16 vCPUs (AMD EPYC, Intel Xeon).", "rev-vdW-DF2 single point on a slab, with a search for lower electronic states, 5 runs (90 to 95 atoms): 38 to 9,352 s each on 16 vCPUs (AMD EPYC, Intel Xeon).", "r²SCAN+rVV10 single point on a slab, with a search for lower electronic states, 2 runs (90 to 95 atoms): 181 to 334 s each on 16 vCPUs (AMD EPYC, Intel Xeon).", "optB88-vdW single point on a slab, with a search for lower electronic states, 2 runs (90 to 95 atoms): 889 to 2,503 s each on 16 vCPUs (AMD EPYC, Intel Xeon).", "RPBE single point on a slab, with a search for lower electronic states, 2 runs (90 to 95 atoms): 1,155 to 1,175 s each on 16 vCPUs (AMD EPYC, Intel Xeon).", "rev-vdW-DF2 force constants of an adsorbate by finite differences in the DFT code (95 atoms): 2,772 s on 16 vCPUs (Intel Xeon)."]}